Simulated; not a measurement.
{"formula": "YNiZnSi2", "space_group": "I-4m2", "property": "Bader charges", "method": {"name": "r²SCAN, with Bader's analysis of the density", "program": "our DFT code", "known_error": "In our tests on over 100 crystals, our DFT code's and VASP's mean charges of an element differed by 0.01 e in the median, and by about 0.3 e at most, in perchlorates, where our DFT code's match a calculation with all the electrons."}, "notes": ["A Bader charge is not an oxidation state: in a salt it's usually smaller, and in an alloy it also counts how the atoms share the space.", "Our own script averages the atoms' charges, and gives any maximum of the density on a bond between two like atoms of a non-metal or metalloid to those atoms.", "Electrons between the atoms, as in an electride, count as an atom's unless the density has a maximum there."], "values": {"mean_charges_e": {"Y": 1.68, "Ni": -0.49, "Zn": 0.02, "Si": -0.6}, "mean_basin_volumes_Å3": {"Y": 14.8, "Ni": 14.6, "Zn": 13.4, "Si": 17.7}}, "structure": {"cell": {"a": 3.945, "c": 10.059}, "sites": [["Y", "2a", 0, 0, 0], ["Ni", "2c", 0, 0.5, 0.25], ["Zn", "2d", 0, 0.5, 0.75], ["Si", "4e", 0, 0, 0.3827]], "relaxed_in": "r²SCAN", "starting_structure": "a calculated one from the Alexandria database"}, "ground_state": {"method": "r²SCAN", "program": "our DFT code", "energy_above_hull_meV_per_atom": 26, "magnetic_order": "none"}, "run_times": {"this_property": ["Our DFT code, r²SCAN single point with Bader charges (5 atoms, 1,125 k-points): 18 s on 4 vCPUs (AMD EPYC)."]}}